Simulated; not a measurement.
{"formula": "C4H12BKO12Sr", "space_group": "P1", "property": "effective masses", "method": {"name": "r²SCAN+rVV10 without spin–orbit coupling or phonons, as the bare bands' conductivity masses, averaged over each edge's carriers at 300 K", "program": "The DFT code and BoltzTraP2 26.3.1"}, "notes": ["A carrier's mass is the harmonic mean over directions.", "The distance to the next band is the least at one k-point, among the states within 0.1 eV of the edge.", "Coordinates of k are in the reciprocal axes of the conventional cell.", "The remaining notes are on the crystal's structure and ground state.", "The gap in r²SCAN+rVV10 is typically 20 to 30% too narrow, by our tests."], "caution": "Some of these results are doubtful; see the notes after them.", "structure": {"cell": {"a": 6.381, "b": 6.748, "c": 7.044, "alpha": 83.58, "beta": 73.29, "gamma": 75.94}, "sites": [["K", "1a", -0.0043, 0.0019, -0.0025], ["Sr", "1a", 0.3028, 0.4438, 0.1847], ["H", "1a", 0.0132, 0.7061, 0.723], ["H", "1a", 0.1225, 0.8542, 0.4184], ["H", "1a", 0.2246, 0.1017, 0.549], ["H", "1a", 0.3685, 0.89, 0.5892], ["H", "1a", 0.4797, 0.0238, 0.0085], ["H", "1a", 0.5181, 0.8896, 0.1905], ["H", "1a", 0.5756, 0.2024, 0.6861], ["H", "1a", 0.6183, 0.6329, 0.3975], ["H", "1a", 0.7045, 0.0041, 0.5832], ["H", "1a", 0.8285, 0.3869, 0.6942], ["H", "1a", 0.8387, 0.2712, 0.38], ["H", "1a", 0.9215, 0.7571, 0.4285], ["B", "1a", 0.8024, 0.483, 0.1463], ["C", "1a", 0.2039, 0.4005, 0.7325], ["C", "1a", 0.6, 0.6684, 0.7767], ["C", "1a", 0.7867, 0.4923, 0.8132], ["C", "1a", 0.9961, 0.5669, 0.8162], ["O", "1a", 0.0595, 0.7856, 0.3379], ["O", "1a", 0.2167, 0.9588, 0.5815], ["O", "1a", 0.2436, 0.3643, 0.5529], ["O", "1a", 0.3172, 0.3051, 0.848], ["O", "1a", 0.4233, 0.7201, 0.9099], ["O", "1a", 0.5025, 0.0314, 0.1371], ["O", "1a", 0.6008, 0.6102, 0.2695], ["O", "1a", 0.6402, 0.7533, 0.602], ["O", "1a", 0.7252, 0.1364, 0.6064], ["O", "1a", 0.7283, 0.3906, 0.9996], ["O", "1a", 0.9269, 0.3315, 0.2596], ["O", "1a", 0.9632, 0.6026, 0.0165]], "relaxed_in": "r²SCAN+rVV10", "starting_structure": "a measured one from the Crystallography Open Database"}, "values": {"electron_mass_mₑ": 4.9, "electron_masses_by_direction_mₑ": {"at 18° from the normal to the bc plane": 2.4, "at 9° from b": 6.2, "at 3° from the normal to the ab plane": 29}, "electron_density_of_states_mass_mₑ": 5.3, "effective_density_of_conduction_states_at_300_K_per_cm3": 3.1e+20, "conduction_bottom_at": "zone-boundary point k = (0, 0.5, 0)", "distance_to_the_next_conduction_band_eV": 0.52, "hole_mass_mₑ": 11, "hole_masses_by_direction_mₑ": {"at 23° from [101]": 6.6, "at 21° from [1−1−1]": 12, "at 19° from b": 37}, "hole_density_of_states_mass_mₑ": 10, "effective_density_of_valence_states_at_300_K_per_cm3": 8.5e+20, "valence_top_at": "zone-boundary point k = (0, 0.5, 0)", "distance_to_the_next_valence_band_eV": 0.36}, "ground_state": {"method": "r²SCAN+rVV10", "program": "dft", "energy_above_hull_meV_per_atom": 69, "magnetic_order": "none"}, "notes_on_the_results": {"on_the_method": {"known_error": "We have no test on bands as narrow as its electrons' and holes', whose masses depend strongly on the functional, and whose real carriers often hop as small polarons."}}, "run_times": {"this_property": ["r²SCAN+rVV10 single point with band energies, 4 runs (31 atoms, 36 k-points): from 17 s (bands at 101 k-points) to 31 s (bands at 320 k-points) on 16 vCPUs (AMD EPYC), summing to 1.7 min.", "BoltzTraP2, band interpolation and Boltzmann transport (31 atoms, 3 bands, 362 irreducible k-points): 3 s on 4 vCPUs (Intel Xeon).", "Together these used 27 vCPU-minutes."]}}